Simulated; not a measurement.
{"series": "Core levels of the products of the adsorption of the compounds MMe3 on bare RuAl(110)", "what_changes": "the central atom M", "about": "These values are gathered from the members' own records, and the series may have further members that aren't given here. A pair of members is compared in the methods that have both. The methods disagree on it if two put it in opposite orders, each by more than any stated margin, and it's otherwise too close to tell if one is within that margin. Signs are counted likewise. A percentage is null where the mean size is within the margin. Agreement between methods doesn't show that they're right.", "quantities": [{"quantity": "shift of the named atom's line from the free molecule's, in eV", "methods_and_checks": ["Plane-wave PAW DFT in VASP 6.6.1, as the difference of total energies with and without a core hole, corrected on a surface for the hole's periodic images. Each functional takes the same structure, which r²SCAN+rVV10 in our DFT code relaxed, mostly from a learned potential's proposal. Each element's binding energies are tied to one measured line, so the functionals' agreement on their size shows little, and it's their changes between members that test them. The runs have a frozen core, and on our test molecules r²SCAN's 2p shifts of Al, Si, P and S were on average 6 to 7% larger than all-electron PySCF's, by up to 0.6 eV, and some metals' were off by as large a share or more. A small shift whose initial- and final-state parts nearly cancel can be off by a larger one. A member with unlike atoms of an element gives the sort that its note names. Unless the quantity names an element, that atom can be of another element from one member to the next, as the one that binds comes first. Outside metals each face has its own zero, its vacuum level, so a change of binding energy between faces includes that of their potentials, and spectra wouldn't show it as it stands. Members can differ in their site and coverage, and their own records have the known errors."], "members": [{"member": "GaMe3", "note": "2p3/2 of Ga in CH3Ga, bonded to C, and to 2 Ru of the surface; counted from free GaMe3's Ga bonded to 3 C; its sort is unchecked against measurements", "r²SCAN": -2.27, "RPBE": -2.27, "PBEsol": -2.13}, {"member": "InMe3", "note": "3d5/2 of In in CH3In, bonded to C, and to 2 Ru and 2 Al of the surface; counted from free InMe3's In bonded to 3 C; its sort is unchecked against measurements", "r²SCAN": -2.0, "RPBE": -2.02, "PBEsol": -1.9}], "agreement": {"margin": 0.1, "all methods": {"on_each_member's_sign": {"agree": 2, "disagree": 0}, "on_each_pair's_order": {"agree": 1, "disagree": 0}}, "RPBE against r²SCAN": {"on_each_member's_sign": {"agree": 2, "disagree": 0}, "on_each_pair's_order": {"agree": 1, "disagree": 0}, "mean_difference": -0.01, "mean_absolute_difference_as_percent_of_the_mean_size": 0.5, "mean_absolute_difference_in_changes_between_members_as_percent_of_their_mean_size": 7.4}, "PBEsol against r²SCAN": {"on_each_member's_sign": {"agree": 2, "disagree": 0}, "on_each_pair's_order": {"agree": 1, "disagree": 0}, "mean_difference": 0.12, "mean_absolute_difference_as_percent_of_the_mean_size": 5.6, "mean_absolute_difference_in_changes_between_members_as_percent_of_their_mean_size": 14.8}}}, {"quantity": "C 1s binding energy from the Fermi level, in eV", "methods_and_checks": ["Plane-wave PAW DFT in VASP 6.6.1, as the difference of total energies with and without a core hole, corrected on a surface for the hole's periodic images. Each functional takes the same structure, which r²SCAN+rVV10 in our DFT code relaxed, mostly from a learned potential's proposal. Each element's binding energies are tied to one measured line, so the functionals' agreement on their size shows little, and it's their changes between members that test them. The runs have a frozen core, and on our test molecules r²SCAN's 2p shifts of Al, Si, P and S were on average 6 to 7% larger than all-electron PySCF's, by up to 0.6 eV, and some metals' were off by as large a share or more. A small shift whose initial- and final-state parts nearly cancel can be off by a larger one. A member with unlike atoms of an element gives the sort that its note names. Unless the quantity names an element, that atom can be of another element from one member to the next, as the one that binds comes first. Outside metals each face has its own zero, its vacuum level, so a change of binding energy between faces includes that of their potentials, and spectra wouldn't show it as it stands. Members can differ in their site and coverage, and their own records have the known errors."], "members": [{"member": "GaMe3", "note": "1s of C in CH3, bonded to 3 H, and to Al and 2 Ru of the surface; its sort is unchecked against measurements", "r²SCAN": 284.18, "RPBE": 284.22, "PBEsol": 284.27}, {"member": "InMe3", "note": "1s of C in CH3, bonded to 3 H, and to Al and 2 Ru of the surface; its sort is unchecked against measurements", "r²SCAN": 284.22, "RPBE": 284.27, "PBEsol": 284.33}], "agreement": {"margin": 0.1, "all methods": {"on_each_member's_sign": {"agree": 2, "disagree": 0}, "on_each_pair's_order": {"agree": 0, "disagree": 0, "too_close_to_tell": 1}}, "RPBE against r²SCAN": {"on_each_member's_sign": {"agree": 2, "disagree": 0}, "on_each_pair's_order": {"agree": 0, "disagree": 0, "too_close_to_tell": 1}, "mean_difference": 0.045, "mean_absolute_difference_as_percent_of_the_mean_size": 0.0, "mean_absolute_difference_in_changes_between_members_as_percent_of_their_mean_size": null}, "PBEsol against r²SCAN": {"on_each_member's_sign": {"agree": 2, "disagree": 0}, "on_each_pair's_order": {"agree": 0, "disagree": 0, "too_close_to_tell": 1}, "mean_difference": 0.1, "mean_absolute_difference_as_percent_of_the_mean_size": 0.0, "mean_absolute_difference_in_changes_between_members_as_percent_of_their_mean_size": null}}}, {"quantity": "shift from the substrate's own line, of a surface atom that the species has changed, in eV", "methods_and_checks": ["Plane-wave PAW DFT in VASP 6.6.1, as the difference of total energies with and without a core hole, corrected on a surface for the hole's periodic images. Each functional takes the same structure, which r²SCAN+rVV10 in our DFT code relaxed, mostly from a learned potential's proposal. Each element's binding energies are tied to one measured line, so the functionals' agreement on their size shows little, and it's their changes between members that test them. The runs have a frozen core, and on our test molecules r²SCAN's 2p shifts of Al, Si, P and S were on average 6 to 7% larger than all-electron PySCF's, by up to 0.6 eV, and some metals' were off by as large a share or more. A small shift whose initial- and final-state parts nearly cancel can be off by a larger one. A member with unlike atoms of an element gives the sort that its note names. Unless the quantity names an element, that atom can be of another element from one member to the next, as the one that binds comes first. Outside metals each face has its own zero, its vacuum level, so a change of binding energy between faces includes that of their potentials, and spectra wouldn't show it as it stands. Members can differ in their site and coverage, and their own records have the known errors."], "members": [{"member": "GaMe3", "note": "3d5/2 of surface Ru bonded to 6 Al and 4 Ru, and to C and Ga of the species; its sort is unchecked against measurements", "r²SCAN": 0.34, "RPBE": 0.3, "PBEsol": 0.3}, {"member": "InMe3", "note": "3d5/2 of surface Ru bonded to 6 Al and 4 Ru, and to C of the species; its sort is unchecked against measurements", "r²SCAN": 0.13, "RPBE": 0.11, "PBEsol": 0.12}], "agreement": {"margin": 0.1, "all methods": {"on_each_member's_sign": {"agree": 2, "disagree": 0}, "on_each_pair's_order": {"agree": 1, "disagree": 0}}, "RPBE against r²SCAN": {"on_each_member's_sign": {"agree": 2, "disagree": 0}, "on_each_pair's_order": {"agree": 1, "disagree": 0}, "mean_difference": -0.03, "mean_absolute_difference_as_percent_of_the_mean_size": 12.8, "mean_absolute_difference_in_changes_between_members_as_percent_of_their_mean_size": 9.5}, "PBEsol against r²SCAN": {"on_each_member's_sign": {"agree": 2, "disagree": 0}, "on_each_pair's_order": {"agree": 1, "disagree": 0}, "mean_difference": -0.025, "mean_absolute_difference_as_percent_of_the_mean_size": 10.6, "mean_absolute_difference_in_changes_between_members_as_percent_of_their_mean_size": 14.3}}}]}